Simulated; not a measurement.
{"formula": "Tb2Ni2In", "space_group": "P4/mbm", "property": "optical response and colour of a metal", "method": {"name": "r²SCAN", "program": "our DFT code", "known_error": "In our tests on 21 metals, its reflectance near 633 nm missed the measured one by 4 percentage points in the median, but by 19 to 28 in copper, TiN and AuAl₂, and in an earlier test by 38 in VN."}, "notes": ["The spectrum is that of independent particles, without local fields or spin–orbit coupling. The free electrons' damping isn't calculated, but taken as 0.1 eV. The transitions between bands are smeared by 0.1 eV, and their lifetimes, which would smooth peaks and dips, are left out.", "A reflectance is a flat surface's at normal incidence, and the colour is that of its mirror reflection in daylight. They and ε are means over polarisations. The film is free-standing and has that mean ε, and the sunlight is AM1.5G. The sphere is far smaller than the wavelength, and a value for a range is a mean over photon energy.", "The 4f electrons of Tb are held in the core, so every transition from or to them is missing.", "The lowest plasmon is taken as the first energy at which ε₁ rises through zero with an ε₂ under 2, or under 5 if that zero is sharp. The strongest peak of energy loss can lie far higher. Over 8 eV ε₁ often grazes zero, so the plasmon can be many eV wide, and another zero could have counted. Its energy hasn't been tested against measurement.", "The remaining notes are on the crystal's structure and ground state.", "A real form can lie above another if it is made at high pressure or temperature. DFT can also misrank two forms, as r²SCAN puts rutile above anatase, and hcp Co above bcc.", "Tb is calculated as trivalent, with its 4f electrons held in the core, so their moment and levels are left out. Its PAW file is pslibrary's, regenerated with an added f projector that was set by agreement with VASP."], "values": {"unscreened_plasma_energy_of_free_electrons_eV": 3.88, "least_unscreened_plasma_energy_over_polarisations_eV": 3.56, "polarisation_of_plasmon_and_onset": "along c", "lowest_plasmon_eV": 13.55, "interband_onset_eV": null, "reflectance_percent": {"450 nm": 54, "550 nm": 55, "633 nm": 58, "650 nm": 58}, "permittivity_at_633_nm": {"ε1": -4.4, "ε2": 19}, "interband_ε2": {"0.5 eV": 82, "0.75 eV": 59, "1 eV": 34, "1.25 eV": 29, "1.5 eV": 23, "2 eV": 18, "3 eV": 11, "5 eV": 6.7}, "plasmonic_quality_−ε1/ε2_at_633_nm": 0.23, "colour_CIELAB": {"L*": 79, "a*": 1, "b*": 2, "C*": 2}, "sunlight_absorbed_by_an_opaque_piece_percent": 38, "daylight_through_a_10_nm_film_percent": 25, "width_of_hyperbolic_range_eV": 0.0, "absorption_of_a_small_sphere_in_water_um2_per_um3": {"400 to 700 nm": 18, "700 to 1350 nm": 5.4}, "mean_interband_ε2_from_800_to_2500_nm": 43}, "structure": {"cell": {"a": 7.372, "c": 3.643}, "sites": [["Tb", "4g", 0.1764, 0.6764, 0], ["Ni", "4h", 0.3822, 0.8822, 0.5], ["In", "2b", 0, 0, 0.5]], "relaxed_in": "r²SCAN", "starting_structure": "a calculated one from the Materials Project"}, "ground_state": {"method": "r²SCAN", "program": "our DFT code", "energy_above_hull_meV_per_atom": 28, "magnetic_order_without_4f_moments": "none"}, "notes_on_the_results": {"notes": ["The free electrons' plasma energy is 3.88 eV (3.6 across c and 4.4 along c). The plasmon is given for light polarised along c, where the crystal conducts best. That polarisation's ε₁ first rises through zero at 4.37 eV, but with an ε₂ of 8.2 that is too damped to count as a plasmon. The lowest zero that is sharp, or has little loss, is the plasmon at 13.55 eV.", "For light polarised along c, the ε₂ of the transitions between bands is already over 1 at 0.3 eV, the lowest energy that is looked at, so no onset is given. A clear window, in which it stays under 1 just above the plasmon, is looked for only where the plasmon lies under 5 eV.", "The absorption of a small sphere of it in water has no strong, clear peak between 0.5 and 5 eV, but rises to 75 μm² per μm³ by 5 eV. The sphere's plasmon needs ε₁ near −3.5 and a small ε₂.", "From 4.38 eV to 4.58 eV, ε₁ is negative for one polarisation and positive for another. But to count as hyperbolic it has to be larger in size than ε₂ in both, and no such range is 0.05 eV wide. Within that stretch it comes nearest at 4.48 eV, where ε is −3.0 + 6.2i across c and 0.52 + 9.0i along c.", "The remaining notes are on the crystal's structure and ground state.", "The crystal lies 28 meV per atom above another structure of this formula, one from the Materials Project in space group Cmmm."]}, "run_times": {"this_property": ["Our DFT code, r²SCAN single point with independent-particle optics (10 atoms, 300 k-points, 150-point k-mesh for the optics, 172 bands, k·p interpolation between the k-points): 2.0 min on 4 vCPUs (AMD EPYC)."]}}